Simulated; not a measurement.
{"series": "The resistance of the (311) twin boundary in C11b conductors", "what_changes": "the conductor, and with it any crystal structure and the boundary's lowest form, such as which element lies on its plane", "about": "These values are gathered from the members' own records, and the series may have further members that aren't given here. A pair of members is compared in the methods that have both. The methods disagree on it if two put it in opposite orders, each by more than any stated margin, and it's otherwise too close to tell if one is within that margin. Signs are counted likewise. A percentage is null where the mean size is within the margin. Agreement between methods doesn't show that they're right.", "quantities": [{"quantity": "the specific resistance at 300 K, in fΩ m²", "methods_and_checks": [{"for": ["MoSi2 (C11b)"], "about": "Landauer transmission from plane-wave DFT, in r²SCAN, PBEsol and LAK (the meta-GGA of Lebeda, Aschebrock and Kümmel), across one flat, ordered boundary that r²SCAN relaxed from potentials' proposals. The resistance leaves out the perfect crystals' ballistic one. We found no usable measurement of the resistance of a boundary or fault in such a compound. On elemental metals' clean boundaries this method missed its lab check, as in earlier studies, since real polycrystals resisted up to several times as much."}, {"for": ["WSi2 (C11b)"], "about": "Landauer transmission from plane-wave DFT, in r²SCAN, PBEsol, LAK (the meta-GGA of Lebeda, Aschebrock and Kümmel) and PBEsol+SOC (with spin–orbit coupling), across one flat, ordered boundary that r²SCAN relaxed from potentials' proposals. The resistance leaves out the perfect crystals' ballistic one. We found no usable measurement of the resistance of a boundary or fault in such a compound. On elemental metals' clean boundaries this method missed its lab check, as in earlier studies, since real polycrystals resisted up to several times as much."}], "members": [{"member": "MoSi2 (C11b)", "note": "In r²SCAN, PBEsol and LAK: a crystal has few channels. In the transmission's longer slab r²SCAN leaves a force of 0.11 eV/Å on a relaxed atom.", "r²SCAN": 13.6, "PBEsol": 12.4, "LAK": 15.0}, {"member": "WSi2 (C11b)", "note": "In r²SCAN, PBEsol, LAK and PBEsol+SOC: a crystal has few channels. In the transmission's longer slab r²SCAN leaves a force of 0.13 eV/Å on a relaxed atom.", "r²SCAN": 14.7, "PBEsol": 14.6, "LAK": 15.1, "PBEsol+SOC": 15.5}], "agreement": {"margin": 0.02, "all methods": {"on_each_member's_sign": {"agree": 2, "disagree": 0}, "on_each_pair's_order": {"agree": 1, "disagree": 0}}, "PBEsol against r²SCAN": {"on_each_member's_sign": {"agree": 2, "disagree": 0}, "on_each_pair's_order": {"agree": 1, "disagree": 0}, "mean_difference": -0.65, "mean_absolute_difference_as_percent_of_the_mean_size": 4.6, "mean_absolute_difference_in_changes_between_members_as_percent_of_their_mean_size": 100.0}, "LAK against r²SCAN": {"on_each_member's_sign": {"agree": 2, "disagree": 0}, "on_each_pair's_order": {"agree": 1, "disagree": 0}, "mean_difference": 0.9, "mean_absolute_difference_as_percent_of_the_mean_size": 6.4, "mean_absolute_difference_in_changes_between_members_as_percent_of_their_mean_size": 90.9}}}]}